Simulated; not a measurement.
{"formula": "C6H6AgClO4", "space_group": "Cmcm", "property": "effective masses", "method": {"name": "r²SCAN+rVV10 without spin–orbit coupling or phonons, as the bare bands' conductivity masses, averaged over each edge's carriers at 300 K", "program": "The DFT code and BoltzTraP2 26.3.1", "known_error": "In our tests against HSE06 with spin–orbit coupling, r²SCAN's mean masses were 8% off for the electrons of 12 semiconductors and 13% off for the holes of nine, which were mostly too light."}, "notes": ["A carrier's mass is the harmonic mean over directions.", "The distance to the next band is the least at one k-point, among the states within 0.1 eV of the edge.", "Coordinates of k are in the reciprocal axes of the conventional cell.", "The remaining notes are on the crystal's structure and ground state.", "r²SCAN+rVV10 puts Cu's and Ag's filled d levels too high, so such a compound's gap is typically 0.6 to 1.1 eV too narrow, and can close."], "caution": "Some of these results are doubtful; see the notes after them.", "values": {"electron_mass_mₑ": 0.9, "electron_masses_by_direction_mₑ": {"along c": 0.46, "along a": 1.5, "along b": 2.0}, "electron_density_of_states_mass_mₑ": 1.1, "effective_density_of_conduction_states_at_300_K_per_cm3": 2.7e+19, "conduction_bottom_at": "Γ", "distance_to_the_next_conduction_band_eV": 0.7, "hole_mass_mₑ": 2.4, "hole_masses_by_direction_mₑ": {"along c": 0.86, "along a": 16, "along b": 29}, "hole_density_of_states_mass_mₑ": 7.5, "effective_density_of_valence_states_at_300_K_per_cm3": 5.1e+20, "valence_top_at": "zone-boundary point k = (0.5, 0.5, 0)", "distance_to_the_next_valence_band_eV": 0.0}, "structure": {"cell": {"a": 7.779, "b": 7.714, "c": 11.773}, "sites": [["Ag", "4c", 0, 0.0291, 0.25], ["H", "8e", 0.319, 0, 0], ["H", "16h", 0.1602, 0.2139, 0.6164], ["C", "8e", 0.1798, 0, 0], ["C", "16h", 0.0904, 0.1169, 0.5682], ["O", "8f", 0, 0.3329, 0.15], ["O", "8g", 0.1515, 0.5533, 0.25], ["Cl", "4c", 0, 0.4439, 0.25]], "relaxed_in": "r²SCAN+rVV10", "starting_structure": "a measured one from the Crystallography Open Database"}, "ground_state": {"method": "r²SCAN+rVV10", "program": "dft", "energy_above_hull_meV_per_atom": 669, "magnetic_order": "none"}, "notes_on_the_results": {"notes": ["HSE06 puts the valence top at zone-boundary point k = (1, 0, 0), so the holes' masses may differ from these."]}, "run_times": {"this_property": ["r²SCAN+rVV10 single point with band energies, 6 runs (36 atoms, 36 k-points): from 10 s (bands at 38 k-points) to 39 s (bands at 320 k-points) on 16 vCPUs (AMD EPYC), summing to 2.3 min.", "BoltzTraP2, band interpolation and Boltzmann transport (36 atoms, 6 bands, 543 irreducible k-points): 11 s on 4 vCPUs (AMD EPYC).", "Together these used 38 vCPU-minutes."]}}